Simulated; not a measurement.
{"material": "amorphous Mg₂Nb₂O₇ on GaAs", "family": "amorphous insulators on silicon, germanium and other cubic channels", "design": {"channel": "GaAs", "host": "Nb", "guest": "Mg", "share": 0.5, "nitrogen": 0}, "what": "one periodic stack of amorphous Mg₂Nb₂O₇ and GaAs(001), with two interfaces", "formula": "Ga48Mg26Nb26As40O103", "method": "A stack is periodic, with two abrupt interfaces on GaAs(001), and has no native oxide, interlayer, hydrogen or fixed charge. Both of the channel's faces end in Ga. The insulator has just enough extra anions to take the electrons of the faces' cut bonds. The insulator was melted and quenched between the faces by the learned potential PET-MAD, with every mass set to 25 u, under restraints that keep the channel whole, its back bonds free of anions, the anions apart and the film unpolarised. Then r²SCAN relaxed it for up to about eight steps at one k-point, with the channel's inner planes held, and lined up the two sides by the potentials at their atoms. The insulator's edges are medians over 6 cells of the glass alone, which PET-MAD quenched and r²SCAN relaxed. They are from PBE0 with 1/ε∞ of exact exchange, in one snapshot of PET-MAD's zero-point and 300 K vibrations. The channel's edges are HSE06's at r²SCAN's lattice, with the valence edge raised as spin–orbit coupling raises r²SCAN's. The code is our DFT code, but for the channel's lattice and spin–orbit shift and the glass's ε∞, which are VASP's.", "check_against_measurements": {"summary": "This method failed its check, against internal photoemission from one group on 12 channels and photoemission from seven groups on silicon. Between channels, a change in the insulator's conduction edge over the channel's valence edge was 0.68 eV off (root mean square), where 0.5 was allowed and predicting no change gives 0.70. A change of insulator was 0.69 eV off for electrons, against 0.64, and 0.87 for holes, against 0.92. Without silica, both were about twice as far off as predicting no change. Against internal photoemission, the conduction edges of insulators other than silica lay 0.5 eV too low on silicon, on average, and 0.5 eV too high on germanium. Barriers for holes were 0.7 eV too high on average, and Al₂O₃'s and HfO₂'s on silicon 0.9 to 2.3 eV too high. Nine of the alloy channels weren't compared, SiGe among them. The channel's gap, which the barrier for electrons subtracts, is unchecked, as are the density, the permittivity and the bonds.", "properties": {}}, "caveats": ["The potential feels no long-range field, and it sets where the ions near the interface end up, and so the interface's dipole. Melting eight pairs again in r²SCAN moved their mean barriers by up to 0.7 eV, and the standard errors leave that out.", "A stack has a gap if r²SCAN gives it over 0.3 eV at its one k-point. The others are averaged in, and the mean is unsound if they are the majority.", "By our own rule, a cell is partly crystallised if its cations' strongest Bragg peak is over half a perfect crystal's. Glassy ones have 0.15 to 0.4 of it, and some lie between.", "The hybrid's gaps of these glasses can miss those of real films by about 2 eV either way. Silica's is 9.9 eV against a measured 8.9 (Afanas'ev and Stesmans, 2000)."], "this_stack": {"electron_barrier_ev": 0.606, "hole_barrier_ev": 3.843, "r2scan_gap_at_one_k_point_ev": 1.285}, "mean_of_all_stacks": {"electron_barrier_ev": 1.038, "hole_barrier_ev": 3.412, "percent_with_a_gap": 100.0}, "partly_crystallised": false, "strongest_bragg_peak_of_the_cations": 0.228, "mean_atom_of_the_channel_faces": {"bonds_to_insulator_anions": 2.0, "bonds_to_insulator_cations": 0.312, "bonds_along_the_face": 0.0, "share_with_under_four_bonds": 0.0}, "largest_force_left_ev_angstrom": 0.423, "quench_ps": 13.8, "structure_from_learned_potential": {"lattice_angstrom": [[11.336, 0.0, 0.0], [0.0, 11.336, 0.0], [0.0, 0.0, 34.519]], "sites_fractional": [["Ga", 0.9529, 0.9487, 0.4102], ["Ga", 0.2624, 0.2487, 0.4056], ["Ga", 0.0219, 0.5242, 0.4075], ["Ga", 0.2344, 0.7182, 0.4164], ["Ga", 0.5466, 0.0067, 0.4155], ["Ga", 0.7401, 0.2354, 0.4164], ["Ga", 0.5318, 0.5376, 0.4087], ["Ga", 0.7429, 0.7492, 0.4056], ["As", 0.1275, 0.3742, 0.369], ["As", 0.3938, 0.1169, 0.3723], ["As", 0.1242, 0.8665, 0.3743], ["As", 0.3756, 0.6278, 0.369], ["As", 0.6338, 0.3786, 0.3739], ["As", 0.8759, 0.1231, 0.3737], ["As", 0.6271, 0.8794, 0.3656], ["As", 0.8774, 0.6268, 0.3679], ["Ga", 0.0012, 0.2494, 0.3294], ["Ga", 0.2509, 0.9996, 0.3318], ["Ga", 0.0031, 0.7524, 0.3285], ["Ga", 0.2528, 0.5003, 0.3284], ["Ga", 0.5042, 0.2519, 0.3303], ["Ga", 0.753, 0.0059, 0.3278], ["Ga", 0.4966, 0.7517, 0.3278], ["Ga", 0.7533, 0.5002, 0.3288], ["As", 0.125, 0.125, 0.2874], ["As", 0.375, 0.375, 0.2874], ["As", 0.125, 0.625, 0.2874], ["As", 0.375, 0.875, 0.2874], ["As", 0.625, 0.125, 0.2874], ["As", 0.875, 0.375, 0.2874], ["As", 0.625, 0.625, 0.2874], ["As", 0.875, 0.875, 0.2874], ["Ga", 0.0, 0.0, 0.2463], ["Ga", 0.25, 0.25, 0.2463], ["Ga", 0.0, 0.5, 0.2463], ["Ga", 0.25, 0.75, 0.2463], ["Ga", 0.5, 0.0, 0.2463], ["Ga", 0.75, 0.25, 0.2463], ["Ga", 0.5, 0.5, 0.2463], ["Ga", 0.75, 0.75, 0.2463], ["As", 0.125, 0.375, 0.2053], ["As", 0.375, 0.125, 0.2053], ["As", 0.125, 0.875, 0.2053], ["As", 0.375, 0.625, 0.2053], ["As", 0.625, 0.375, 0.2053], ["As", 0.875, 0.125, 0.2053], ["As", 0.625, 0.875, 0.2053], ["As", 0.875, 0.625, 0.2053], ["Ga", 0.0, 0.25, 0.1642], ["Ga", 0.25, 0.0, 0.1642], ["Ga", 0.0, 0.75, 0.1642], ["Ga", 0.25, 0.5, 0.1642], ["Ga", 0.5, 0.25, 0.1642], ["Ga", 0.75, 0.0, 0.1642], ["Ga", 0.5, 0.75, 0.1642], ["Ga", 0.75, 0.5, 0.1642], ["As", 0.125, 0.125, 0.1232], ["As", 0.375, 0.375, 0.1232], ["As", 0.125, 0.625, 0.1232], ["As", 0.375, 0.875, 0.1232], ["As", 0.625, 0.125, 0.1232], ["As", 0.875, 0.375, 0.1232], ["As", 0.625, 0.625, 0.1232], ["As", 0.875, 0.875, 0.1232], ["Ga", 0.0005, 0.9981, 0.081], ["Ga", 0.2503, 0.2512, 0.0827], ["Ga", 0.0018, 0.4988, 0.0821], ["Ga", 0.2499, 0.7485, 0.0804], ["Ga", 0.5005, 0.0014, 0.081], ["Ga", 0.7491, 0.2494, 0.0809], ["Ga", 0.4975, 0.5034, 0.0812], ["Ga", 0.7445, 0.7557, 0.0822], ["As", 0.1324, 0.3793, 0.041], ["As", 0.3745, 0.1288, 0.0412], ["As", 0.1301, 0.8779, 0.0383], ["As", 0.3709, 0.6233, 0.0379], ["As", 0.6247, 0.3787, 0.0408], ["As", 0.8699, 0.1183, 0.0395], ["As", 0.6263, 0.8829, 0.0383], ["As", 0.871, 0.6256, 0.0445], ["Ga", 0.0219, 0.2299, 0.0072], ["Ga", 0.2377, 0.028, 0.9979], ["Ga", 0.9766, 0.7666, 0.0052], ["Ga", 0.2744, 0.4736, 0.9942], ["Ga", 0.4785, 0.2745, 0.0014], ["Ga", 0.7719, 0.979, 0.9928], ["Ga", 0.5115, 0.7415, 0.0004], ["Ga", 0.7275, 0.528, 0.0023], ["O", 0.8358, 0.31, 0.7153], ["O", 0.239, 0.8724, 0.545], ["O", 0.3155, 0.7606, 0.4592], ["O", 0.3483, 0.182, 0.5871], ["Mg", 0.2219, 0.3901, 0.7754], ["Nb", 0.4718, 0.4169, 0.8765], ["O", 0.0571, 0.1419, 0.7316], ["O", 0.9396, 0.7018, 0.4864], ["O", 0.7763, 0.2682, 0.9065], ["O", 0.8367, 0.4888, 0.5221], ["O", 0.1053, 0.0845, 0.8018], ["O", 0.6259, 0.6354, 0.9831], ["Mg", 0.3502, 0.8689, 0.9269], ["O", 0.2857, 0.0103, 0.9479], ["O", 0.183, 0.6202, 0.8684], ["O", 0.1236, 0.3166, 0.5926], ["O", 0.9548, 0.8755, 0.6227], ["O", 0.1993, 0.7125, 0.6896], ["Nb", 0.9127, 0.3722, 0.4888], ["O", 0.6229, 0.1356, 0.436], ["O", 0.587, 0.6576, 0.776], ["Mg", 0.1485, 0.4115, 0.8775], ["O", 0.1565, 0.7866, 0.6219], ["O", 0.3403, 0.3198, 0.6607], ["Nb", 0.8838, 0.3858, 0.927], ["O", 0.4679, 0.6668, 0.6116], ["Mg", 0.5696, 0.5677, 0.6522], ["O", 0.6195, 0.6663, 0.4283], ["O", 0.26, 0.3342, 0.5309], ["O", 0.4746, 0.7858, 0.9511], ["Mg", 0.8607, 0.7457, 0.9323], ["Nb", 0.2087, 0.2055, 0.5616], ["O", 0.7626, 0.351, 0.5813], ["O", 0.39, 0.5701, 0.6771], ["Nb", 0.0158, 0.988, 0.7663], ["O", 0.803, 0.0242, 0.5981], ["Nb", 0.9771, 0.6211, 0.5284], ["Nb", 0.9193, 0.0433, 0.6369], ["O", 0.9348, 0.2098, 0.6283], ["O", 0.1972, 0.1098, 0.5145], ["O", 0.5166, 0.4061, 0.8202], ["O", 0.2119, 0.7682, 0.9315], ["Nb", 0.488, 0.5226, 0.784], ["O", 0.686, 0.8029, 0.6086], ["Mg", 0.823, 0.8554, 0.5757], ["O", 0.1151, 0.0549, 0.5843], ["Nb", 0.2977, 0.717, 0.8431], ["Mg", 0.5917, 0.675, 0.9285], ["O", 0.953, 0.7113, 0.6737], ["O", 0.552, 0.4392, 0.7418], ["O", 0.3378, 0.0708, 0.7083], ["Mg", 0.4017, 0.4214, 0.7081], ["Mg", 0.701, 0.9241, 0.8983], ["O", 0.1323, 0.6067, 0.4319], ["Nb", 0.5319, 0.8329, 0.6164], ["O", 0.872, 0.8598, 0.9772], ["O", 0.9756, 0.8743, 0.5435], ["O", 0.3171, 0.4156, 0.8838], ["O", 0.5518, 0.9493, 0.6564], ["Nb", 0.6418, 0.1663, 0.919], ["Mg", 0.2756, 0.7025, 0.7422], ["O", 0.9249, 0.4552, 0.4443], ["O", 0.4825, 0.7644, 0.5194], ["O", 0.5059, 0.9308, 0.5736], ["Mg", 0.4832, 0.7184, 0.4623], ["Mg", 0.4908, 0.103, 0.5696], ["O", 0.572, 0.3875, 0.6673], ["O", 0.5343, 0.2727, 0.8919], ["O", 0.3642, 0.8556, 0.8658], ["O", 0.8658, 0.032, 0.7608], ["O", 0.4435, 0.0701, 0.7911], ["O", 0.0516, 0.4729, 0.5147], ["Nb", 0.9994, 0.2944, 0.7199], ["O", 0.3675, 0.8272, 0.6451], ["O", 0.9973, 0.474, 0.8995], ["O", 0.3346, 0.5523, 0.525], ["O", 0.1861, 0.1134, 0.4272], ["O", 0.9537, 0.2664, 0.5386], ["O", 0.723, 0.5596, 0.6248], ["Mg", 0.6716, 0.0548, 0.6357], ["O", 0.3338, 0.5284, 0.7587], ["Nb", 0.1002, 0.1149, 0.4711], ["Nb", 0.7453, 0.5208, 0.572], ["O", 0.3075, 0.3284, 0.4498], ["O", 0.6139, 0.696, 0.6877], ["Nb", 0.5734, 0.9051, 0.5145], ["Mg", 0.4068, 0.9278, 0.6876], ["O", 0.4167, 0.6116, 0.8309], ["Mg", 0.7301, 0.0526, 0.728], ["Mg", 0.1927, 0.3903, 0.6391], ["Mg", 0.1764, 0.1297, 0.6889], ["O", 0.0736, 0.0076, 0.6635], ["O", 0.9936, 0.6696, 0.9607], ["O", 0.5039, 0.3271, 0.5038], ["O", 0.3129, 0.1266, 0.8573], ["Mg", 0.1905, 0.4944, 0.5537], ["O", 0.0707, 0.8849, 0.7258], ["O", 0.1956, 0.5286, 0.9505], ["O", 0.5596, 0.0758, 0.5196], ["O", 0.1759, 0.3255, 0.8243], ["O", 0.716, 0.763, 0.907], ["O", 0.2421, 0.7509, 0.7953], ["O", 0.0008, 0.8742, 0.8078], ["Mg", 0.8864, 0.8653, 0.4893], ["O", 0.8026, 0.0513, 0.6752], ["O", 0.8587, 0.6671, 0.5704], ["O", 0.9508, 0.4807, 0.6022], ["O", 0.3791, 0.3691, 0.9756], ["O", 0.3479, 0.2909, 0.7484], ["O", 0.2344, 0.5453, 0.6136], ["O", 0.4689, 0.4232, 0.5934], ["O", 0.5681, 0.1757, 0.615], ["Mg", 0.6652, 0.3348, 0.7144], ["Mg", 0.1547, 0.1042, 0.9269], ["O", 0.0267, 0.256, 0.4666], ["Mg", 0.6181, 0.2072, 0.4884], ["O", 0.7739, 0.2814, 0.47], ["O", 0.1105, 0.2397, 0.8923], ["O", 0.5434, 0.9058, 0.46], ["Mg", 0.8821, 0.632, 0.6297], ["O", 0.5728, 0.1991, 0.9651], ["O", 0.8342, 0.8579, 0.4326], ["O", 0.0978, 0.0134, 0.8789], ["Nb", 0.0657, 0.8222, 0.6706], ["Nb", 0.3008, 0.6678, 0.6446], ["O", 0.1138, 0.1254, 0.981], ["O", 0.843, 0.9676, 0.8687], ["O", 0.7295, 0.0342, 0.9438], ["O", 0.6494, 0.9062, 0.7383], ["O", 0.792, 0.4921, 0.9529], ["O", 0.5799, 0.0426, 0.8847], ["O", 0.4547, 0.5293, 0.4571], ["O", 0.1026, 0.2996, 0.6772], ["O", 0.0672, 0.4017, 0.7514], ["Nb", 0.9284, 0.3228, 0.5883], ["Nb", 0.9849, 0.9039, 0.8621], ["O", 0.6177, 0.5603, 0.5459], ["O", 0.1262, 0.6683, 0.5458], ["O", 0.7322, 0.8738, 0.5214], ["Mg", 0.2806, 0.7292, 0.5139], ["Mg", 0.4603, 0.578, 0.5625], ["Nb", 0.118, 0.6464, 0.9237], ["Nb", 0.4786, 0.3111, 0.6294], ["Nb", 0.3785, 0.4135, 0.4893], ["Mg", 0.4417, 0.0189, 0.8497], ["O", 0.99, 0.7667, 0.8916], ["O", 0.992, 0.9908, 0.4638], ["O", 0.958, 0.3081, 0.9649], ["O", 0.5401, 0.5356, 0.9018], ["Nb", 0.4341, 0.15, 0.7465], ["O", 0.4161, 0.8043, 0.7287], ["Nb", 0.1111, 0.8891, 0.5747], ["Nb", 0.1665, 0.1716, 0.8458], ["Nb", 0.5768, 0.7661, 0.7331], ["O", 0.5914, 0.1738, 0.7271]]}, "structure_after_r2scan": {"lattice_angstrom": [[11.336, 0.0, 0.0], [0.0, 11.336, 0.0], [0.0, 0.0, 34.519]], "sites_fractional": [["Ga", 0.9516, 0.9441, 0.409], ["Ga", 0.2607, 0.2459, 0.4044], ["Ga", 0.0241, 0.5259, 0.409], ["Ga", 0.2347, 0.7164, 0.4138], ["Ga", 0.5425, 0.0028, 0.4141], ["Ga", 0.7364, 0.2283, 0.4158], ["Ga", 0.5335, 0.5314, 0.4086], ["Ga", 0.7425, 0.7441, 0.4051], ["As", 0.1257, 0.3741, 0.3697], ["As", 0.3937, 0.1155, 0.3715], ["As", 0.1234, 0.865, 0.3734], ["As", 0.377, 0.6223, 0.3687], ["As", 0.6345, 0.3746, 0.3738], ["As", 0.8751, 0.1197, 0.3738], ["As", 0.6267, 0.8756, 0.3653], ["As", 0.8791, 0.6241, 0.368], ["Ga", 0.9998, 0.2486, 0.3295], ["Ga", 0.2497, 0.9986, 0.3312], ["Ga", 0.0019, 0.7509, 0.328], ["Ga", 0.2507, 0.498, 0.3281], ["Ga", 0.5045, 0.2516, 0.3297], ["Ga", 0.7522, 0.0044, 0.3277], ["Ga", 0.4955, 0.7494, 0.3273], ["Ga", 0.7532, 0.4989, 0.3287], ["As", 0.125, 0.125, 0.2874], ["As", 0.375, 0.375, 0.2874], ["As", 0.125, 0.625, 0.2874], ["As", 0.375, 0.875, 0.2874], ["As", 0.625, 0.125, 0.2874], ["As", 0.875, 0.375, 0.2874], ["As", 0.625, 0.625, 0.2874], ["As", 0.875, 0.875, 0.2874], ["Ga", 0.0, 0.0, 0.2463], ["Ga", 0.25, 0.25, 0.2463], ["Ga", 0.0, 0.5, 0.2463], ["Ga", 0.25, 0.75, 0.2463], ["Ga", 0.5, 0.0, 0.2463], ["Ga", 0.75, 0.25, 0.2463], ["Ga", 0.5, 0.5, 0.2463], ["Ga", 0.75, 0.75, 0.2463], ["As", 0.125, 0.375, 0.2053], ["As", 0.375, 0.125, 0.2053], ["As", 0.125, 0.875, 0.2053], ["As", 0.375, 0.625, 0.2053], ["As", 0.625, 0.375, 0.2053], ["As", 0.875, 0.125, 0.2053], ["As", 0.625, 0.875, 0.2053], ["As", 0.875, 0.625, 0.2053], ["Ga", 0.0, 0.25, 0.1642], ["Ga", 0.25, 0.0, 0.1642], ["Ga", 0.0, 0.75, 0.1642], ["Ga", 0.25, 0.5, 0.1642], ["Ga", 0.5, 0.25, 0.1642], ["Ga", 0.75, 0.0, 0.1642], ["Ga", 0.5, 0.75, 0.1642], ["Ga", 0.75, 0.5, 0.1642], ["As", 0.125, 0.125, 0.1232], ["As", 0.375, 0.375, 0.1232], ["As", 0.125, 0.625, 0.1232], ["As", 0.375, 0.875, 0.1232], ["As", 0.625, 0.125, 0.1232], ["As", 0.875, 0.375, 0.1232], ["As", 0.625, 0.625, 0.1232], ["As", 0.875, 0.875, 0.1232], ["Ga", 0.9996, 0.999, 0.0814], ["Ga", 0.2497, 0.252, 0.0824], ["Ga", 0.001, 0.4991, 0.0825], ["Ga", 0.2498, 0.7483, 0.0805], ["Ga", 0.5007, 0.0012, 0.0812], ["Ga", 0.7484, 0.2491, 0.0808], ["Ga", 0.4967, 0.5033, 0.0804], ["Ga", 0.7438, 0.7559, 0.0824], ["As", 0.1289, 0.379, 0.0406], ["As", 0.3747, 0.129, 0.0414], ["As", 0.13, 0.8792, 0.0391], ["As", 0.3671, 0.6226, 0.0367], ["As", 0.6245, 0.377, 0.0397], ["As", 0.8676, 0.1164, 0.0393], ["As", 0.6248, 0.8816, 0.0382], ["As", 0.8704, 0.6256, 0.0448], ["Ga", 0.0194, 0.2277, 0.0071], ["Ga", 0.2375, 0.0279, 0.9988], ["Ga", 0.9773, 0.7679, 0.0065], ["Ga", 0.2674, 0.4724, 0.9931], ["Ga", 0.4741, 0.275, 0.001], ["Ga", 0.7706, 0.9754, 0.9928], ["Ga", 0.5102, 0.7405, 0.0], ["Ga", 0.7279, 0.5292, 0.0025], ["O", 0.8285, 0.2943, 0.7162], ["O", 0.2377, 0.8476, 0.5402], ["O", 0.3153, 0.7569, 0.4573], ["O", 0.3508, 0.1672, 0.5867], ["Mg", 0.2208, 0.3817, 0.773], ["Nb", 0.4739, 0.4161, 0.8719], ["O", 0.0529, 0.1286, 0.7314], ["O", 0.93, 0.6886, 0.4879], ["O", 0.7709, 0.2702, 0.9083], ["O", 0.8305, 0.4728, 0.5213], ["O", 0.0908, 0.0691, 0.8039], ["O", 0.6214, 0.6312, 0.9835], ["Mg", 0.3533, 0.8675, 0.9267], ["O", 0.2862, 0.0055, 0.949], ["O", 0.1927, 0.6527, 0.8697], ["O", 0.1192, 0.2894, 0.5924], ["O", 0.9434, 0.8559, 0.6231], ["O", 0.1936, 0.7012, 0.6871], ["Nb", 0.9109, 0.3626, 0.4862], ["O", 0.6205, 0.1286, 0.4357], ["O", 0.5819, 0.6522, 0.767], ["Mg", 0.1619, 0.393, 0.8998], ["O", 0.1506, 0.7736, 0.6204], ["O", 0.3241, 0.3009, 0.6593], ["Nb", 0.8794, 0.3883, 0.9276], ["O", 0.4596, 0.6546, 0.6063], ["Mg", 0.5504, 0.5408, 0.6443], ["O", 0.6199, 0.66, 0.4281], ["O", 0.2615, 0.3269, 0.5323], ["O", 0.4779, 0.7841, 0.9502], ["Mg", 0.8567, 0.7277, 0.9352], ["Nb", 0.2114, 0.1921, 0.56], ["O", 0.7591, 0.3239, 0.5811], ["O", 0.3773, 0.5566, 0.6736], ["Nb", 0.0092, 0.9736, 0.7669], ["O", 0.795, 0.0098, 0.5981], ["Nb", 0.9641, 0.6038, 0.5294], ["Nb", 0.9108, 0.0259, 0.6369], ["O", 0.9335, 0.1881, 0.6268], ["O", 0.1967, 0.105, 0.5121], ["O", 0.5225, 0.4034, 0.8163], ["O", 0.2188, 0.7637, 0.9407], ["Nb", 0.4861, 0.5173, 0.7798], ["O", 0.6981, 0.7851, 0.6119], ["Mg", 0.8203, 0.8498, 0.5725], ["O", 0.1276, 0.0324, 0.5823], ["Nb", 0.31, 0.7216, 0.8396], ["Mg", 0.5909, 0.6689, 0.9281], ["O", 0.9399, 0.6997, 0.675], ["O", 0.5495, 0.4306, 0.7387], ["O", 0.3283, 0.0603, 0.7064], ["Mg", 0.4003, 0.4077, 0.7044], ["Mg", 0.7032, 0.9197, 0.8999], ["O", 0.131, 0.612, 0.4349], ["Nb", 0.5381, 0.8102, 0.6187], ["O", 0.8695, 0.8543, 0.9775], ["O", 0.9745, 0.865, 0.5426], ["O", 0.3175, 0.4153, 0.8786], ["O", 0.546, 0.9331, 0.6571], ["Nb", 0.6375, 0.1649, 0.9182], ["Mg", 0.2717, 0.695, 0.7397], ["O", 0.9208, 0.4525, 0.4434], ["O", 0.5028, 0.7476, 0.5178], ["O", 0.5207, 0.9085, 0.5749], ["Mg", 0.4811, 0.7135, 0.4604], ["Mg", 0.4919, 0.0808, 0.5706], ["O", 0.5535, 0.3682, 0.6667], ["O", 0.5341, 0.2723, 0.8885], ["O", 0.3761, 0.854, 0.8649], ["O", 0.8596, 0.0196, 0.7622], ["O", 0.4436, 0.0596, 0.788], ["O", 0.0472, 0.4597, 0.5131], ["Nb", 0.9923, 0.2811, 0.7202], ["O", 0.3644, 0.8135, 0.641], ["O", 0.9973, 0.4604, 0.899], ["O", 0.3274, 0.5482, 0.5221], ["O", 0.1865, 0.1066, 0.4249], ["O", 0.9527, 0.2428, 0.5344], ["O", 0.7188, 0.5375, 0.6264], ["Mg", 0.6641, 0.0422, 0.6367], ["O", 0.3302, 0.5217, 0.7564], ["Nb", 0.0993, 0.1105, 0.4682], ["Nb", 0.7485, 0.4948, 0.5745], ["O", 0.2997, 0.3226, 0.45], ["O", 0.5909, 0.6908, 0.6755], ["Nb", 0.579, 0.896, 0.5125], ["Mg", 0.3907, 0.9187, 0.6833], ["O", 0.4228, 0.6063, 0.8279], ["Mg", 0.7259, 0.0408, 0.7282], ["Mg", 0.1795, 0.3772, 0.6377], ["Mg", 0.1667, 0.1197, 0.6868], ["O", 0.0673, 0.991, 0.6621], ["O", 0.0026, 0.6676, 0.9631], ["O", 0.5001, 0.3168, 0.5022], ["O", 0.3121, 0.1114, 0.8545], ["Mg", 0.1876, 0.4858, 0.5525], ["O", 0.0609, 0.8706, 0.725], ["O", 0.1914, 0.512, 0.945], ["O", 0.5589, 0.0641, 0.5201], ["O", 0.1831, 0.3023, 0.8195], ["O", 0.7172, 0.7578, 0.9081], ["O", 0.2513, 0.7564, 0.7923], ["O", 0.9947, 0.8577, 0.8076], ["Mg", 0.8905, 0.8564, 0.4876], ["O", 0.7961, 0.0369, 0.6755], ["O", 0.8496, 0.6526, 0.571], ["O", 0.9477, 0.454, 0.5923], ["O", 0.371, 0.3662, 0.9752], ["O", 0.3484, 0.2821, 0.746], ["O", 0.2214, 0.5316, 0.6115], ["O", 0.4591, 0.4096, 0.5949], ["O", 0.5632, 0.1595, 0.6152], ["Mg", 0.6585, 0.3215, 0.7116], ["Mg", 0.1499, 0.0874, 0.9275], ["O", 0.0246, 0.2511, 0.4619], ["Mg", 0.6154, 0.1975, 0.4882], ["O", 0.7711, 0.2729, 0.4692], ["O", 0.1212, 0.2256, 0.8941], ["O", 0.5426, 0.8998, 0.4592], ["Mg", 0.829, 0.6744, 0.6312], ["O", 0.562, 0.1991, 0.9628], ["O", 0.8355, 0.8524, 0.432], ["O", 0.0965, 0.995, 0.8803], ["Nb", 0.0562, 0.8064, 0.6704], ["Nb", 0.2924, 0.6558, 0.6404], ["O", 0.1127, 0.1233, 0.9814], ["O", 0.8454, 0.9583, 0.8693], ["O", 0.7259, 0.0346, 0.9444], ["O", 0.6508, 0.8885, 0.7332], ["O", 0.7984, 0.508, 0.9524], ["O", 0.5829, 0.0395, 0.8835], ["O", 0.4547, 0.5215, 0.4568], ["O", 0.0881, 0.2892, 0.6762], ["O", 0.0632, 0.3902, 0.7504], ["Nb", 0.9259, 0.2955, 0.5841], ["Nb", 0.984, 0.8894, 0.8622], ["O", 0.6162, 0.5311, 0.5504], ["O", 0.1148, 0.6545, 0.5457], ["O", 0.7381, 0.8711, 0.5194], ["Mg", 0.2431, 0.7042, 0.5051], ["Mg", 0.4668, 0.6058, 0.5507], ["Nb", 0.1221, 0.6543, 0.9246], ["Nb", 0.4623, 0.2901, 0.6274], ["Nb", 0.3766, 0.4057, 0.4883], ["Mg", 0.4481, 0.0155, 0.8474], ["O", 0.9883, 0.7552, 0.8943], ["O", 0.9953, 0.9831, 0.4628], ["O", 0.9539, 0.3107, 0.9656], ["O", 0.5427, 0.5313, 0.899], ["Nb", 0.4288, 0.1386, 0.7436], ["O", 0.4095, 0.7985, 0.7245], ["Nb", 0.1147, 0.8694, 0.5716], ["Nb", 0.1666, 0.1627, 0.8449], ["Nb", 0.5688, 0.7569, 0.7242], ["O", 0.5857, 0.1593, 0.7245]]}, "definitions": "The barrier for holes is the channel's valence edge less the insulator's, and that for electrons is the insulator's conduction edge less the channel's. By our own rule, the glass's valence edge passes over one filled level for every 20 anions, which in oxides usually puts it 0.2 to 0.7 eV under the highest, and with nitrogen can put it further. Its conduction edge passes over up to as many empty levels that are spread over fewer than ten atoms.", "run_times": ["r²SCAN and HSE06 on the channel's crystal in our DFT code (8 atoms): 46 s on 16 vCPUs (Intel Xeon).", "melt, quench and vibrations of the glass with PET-MAD, 6 runs (110 atoms): 2,274 to 3,875 s each on 4 vCPUs (AMD EPYC).", "r²SCAN relaxation of the glass in our DFT code, 6 runs (110 atoms): 249 to 923 s each on 16 vCPUs (AMD EPYC, Intel Xeon).", "levels of the glass in our DFT code, once with HSE06 and twice with dielectric-dependent PBE0, 6 runs (110 atoms): 264 to 522 s each on 16 vCPUs (AMD EPYC, Intel Xeon).", "melt and quench of the insulator on the channel with PET-MAD, 10 runs (243 atoms): 512 to 2,111 s each on 16 vCPUs (AMD EPYC, Intel Xeon).", "r²SCAN relaxation of the stack in our DFT code, 10 runs (243 atoms): 251 to 1,042 s each on 16 vCPUs (AMD EPYC, Intel Xeon)."]}